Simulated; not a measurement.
{"material": "amorphous SiO₂/largely crystalline HfO₂ with an oxide layer of 50% Gd and 50% Ta", "family": "dipole layers between amorphous silica and largely crystalline hafnia", "design": {"dopant": "Gd", "codopant": "Ta", "share": 50}, "added_cations_1e14_per_cm2": {"Gd": 3.63, "Ta": 3.63}, "method": "Learned potentials made this structure. NEP89 quenched the two films, and PET-MAD relaxed them, and then, with every mass set to 25 u, melted the middle of the stack at 5000 K, held it at 3200 K for 4.5 ps, cooled it to 1400 K in 9 ps and then to 100 K, and relaxed it. r²SCAN in VASP at 420 eV (PAW, Γ point, dipole correction) then relaxed it for up to 12 steps, towards 0.12 eV/Å. Atoms tagged 0 stayed where the potentials put them, and those tagged 2 moved as one body. A threshold shift is the vacuum step of a blank, which is the same stack with a layer of HfO₂, less this stack's. The learned potential is poor for open 4f shells, so it melted Y in place of Gd, and only the DFT relaxation tells the two apart. There Gd is trivalent, with its 4f electrons held in the core, so their levels are left out of the gap. Our DFT code has no PAW file of Eu, Gd or Yb with 4f in the core, so VASP calculated these cells. The undoped ones are our DFT code's.", "check_against_measurements": "This method missed its check: for six elements, differences between mean shifts were 0.32 V off, where 0.25 was allowed and predicting no change gives 0.44. That supports a large change's direction, and not its size. The other quantities are unchecked. Measured with Gd alone, in other stacks: about −0.35 V from a cap of unknown dose, though +0.11 V without the gate's silicon overlayer (Caraveo-Frescas et al., Applied Physics Letters, 2012).", "limits": "There is no silicon channel, gate metal or fixed charge, and the layer was put at the interface by hand. The potentials have no explicit long-range electrostatics. PET-MAD's energies favour large dipoles more than r²SCAN's do, so it probably exaggerates differences between layers. The slab's free faces can set its gap. The melt's height is fixed by an assumed volume for each oxide, which the added thickness mostly repeats.", "note": "This is one small glass. Its step scatters from glass to glass by 0.6 to 1.2 V, depending on the layer, so only the mean of many is a prediction. A state's shares are of its weight inside VASP's PAW spheres, and another division would give other shares.", "zero_of_the_shifts": "The blank only adds HfO₂ to HfO₂, which should shift nothing, yet its vacuum step lies 0.26 ± 0.05 V from that of the stack with no layer, for an unknown cause. So the zero of these shifts is unsure by about that much, and those from the blank were mostly more negative than the measured ones. This layer's mean shift is negative from the blank and positive from the stack with no layer, so the calculation doesn't show which way it moves a threshold.", "threshold_shift_of_all_cells_V": {"mean": -0.164, "standard_error": 0.07, "cells": 128, "mean_from_the_stack_with_no_layer": 0.1}, "r2SCAN": {"vacuum_step_hafnia_less_silica_eV": -1.896, "slab_gap_eV": 3.908, "highest_filled_state_shares": {"O": 0.94, "Si": 0.0, "Hf": 0.02, "Gd": 0.04, "Ta": 0.0}, "lowest_empty_state_shares": {"O": 0.13, "Si": 0.0, "Hf": 0.15, "Gd": 0.02, "Ta": 0.7}, "threshold_shift_V": 0.473, "largest_force_left_eV_per_angstrom": 0.131, "dopants": {"Gd": {"effective_coordination_number": 4.42, "oxygen_bond_angstrom": 2.245, "share_of_its_oxygens_on_Si": 0.33, "share_of_its_oxygens_on_Hf": 0.47}, "Ta": {"effective_coordination_number": 4.78, "oxygen_bond_angstrom": 1.931, "share_of_its_oxygens_on_Si": 0.11, "share_of_its_oxygens_on_Hf": 0.61}}, "Si_O_Si_bridges": 45, "oxygens_on_one_Si": 6, "O_O_bonds": 0}, "structure_from_the_learned_potentials": {"cell_angstrom": [10.5, 10.5, 30.0], "elements": "O O Si O O O O O O Si Si O Si Si Si O O O Si O O O Si O O O Si Si O O Si O O O Si O Si O O Si O O O O O Si O Si O Si Si O O Si Si Si O O O O O Si O O O O Si Si O O O O Hf Hf O Hf O O Hf O Hf O O Hf Hf O Hf O Hf O O O O O O Hf O O O O O Hf O Hf O O Hf Hf O O Hf O O O O O O O O O Hf O O O O Hf O O Hf Hf Hf O O Hf O Hf Hf O O O O O Hf O Gd O O O O Ta Ta O Ta Gd O O O O O O Ta O Gd O O Gd O O", "tags": "100001000111110101000100000111101001000111011101100111001001000100101010111212121111222121222211111122111121212122212122121122121111222222221122111111111111111111111111", "positions_angstrom": [[5.978, 7.526, 12.388], [2.27, 1.735, 8.632], [4.449, 5.534, 6.434], [8.019, 7.15, 5.442], [8.524, 3.012, 6.666], [0.023, 5.238, 10.742], [5.318, 6.712, 5.694], [0.569, 9.319, 8.882], [6.514, 10.289, 7.932], [2.819, 0.706, 9.869], [2.051, 8.914, 11.535], [5.783, 8.574, 9.954], [9.78, 2.191, 12.821], [0.457, 10.066, 13.861], [6.81, 8.898, 8.75], [8.293, 2.738, 13.185], [5.598, 1.404, 6.069], [8.33, 9.048, 9.375], [6.651, 0.181, 6.334], [6.735, 7.722, 7.64], [9.37, 0.597, 8.085], [1.599, 0.534, 14.484], [8.494, 4.187, 7.779], [1.124, 5.967, 8.557], [9.398, 8.479, 7.133], [2.342, 7.92, 7.411], [1.857, 1.486, 7.044], [9.644, 3.894, 10.427], [4.091, 1.222, 10.72], [10.16, 9.217, 15.044], [7.227, 3.554, 12.22], [7.057, 4.287, 8.479], [4.161, 5.71, 12.455], [2.818, 5.676, 6.34], [5.484, 4.293, 8.824], [3.136, 3.356, 12.067], [4.62, 2.615, 6.567], [8.17, 0.663, 5.897], [8.886, 5.684, 7.363], [5.298, 8.714, 11.511], [1.18, 8.928, 12.932], [5.323, 6.323, 14.721], [1.88, 10.378, 6.812], [3.66, 8.674, 11.687], [10.202, 2.621, 11.302], [1.3, 6.081, 10.156], [4.791, 5.529, 8.03], [3.764, 4.619, 11.338], [5.805, 10.191, 11.983], [1.972, 9.331, 8.046], [1.638, 6.504, 7.091], [8.122, 4.092, 10.97], [9.94, 0.59, 13.07], [5.555, 6.13, 13.165], [9.27, 1.555, 6.762], [6.573, 7.714, 6.02], [1.442, 7.606, 10.738], [0.367, 1.914, 6.485], [4.869, 4.063, 5.834], [6.172, 2.372, 11.851], [4.868, 2.918, 8.168], [9.285, 6.987, 6.48], [3.149, 9.836, 9.038], [5.086, 4.378, 10.378], [9.59, 3.572, 8.807], [6.321, 9.27, 5.547], [5.1, 1.164, 12.031], [9.541, 9.507, 8.389], [1.828, 10.484, 11.006], [3.066, 2.214, 6.247], [2.666, 5.302, 10.397], [0.346, 6.641, 6.089], [4.983, 4.384, 20.458], [1.492, 4.32, 20.411], [10.27, 0.33, 17.226], [3.256, 0.795, 23.021], [6.7, 3.237, 20.953], [8.506, 9.887, 22.542], [6.688, 1.906, 19.463], [6.755, 7.482, 24.556], [3.399, 1.778, 19.171], [5.166, 0.535, 19.086], [10.265, 5.785, 20.905], [10.411, 1.796, 18.908], [10.256, 6.043, 23.032], [3.252, 4.669, 24.506], [8.509, 3.378, 24.129], [3.314, 8.524, 20.645], [5.007, 8.63, 24.126], [5.061, 8.204, 18.836], [1.507, 7.159, 22.74], [5.004, 1.914, 22.735], [5.006, 7.161, 22.738], [3.254, 9.919, 24.489], [9.801, 3.31, 17.376], [8.498, 9.796, 20.334], [4.17, 3.377, 15.322], [1.588, 8.172, 18.877], [6.592, 4.855, 12.928], [10.368, 0.508, 20.718], [10.254, 7.481, 24.555], [3.256, 6.042, 23.032], [3.295, 3.246, 20.696], [3.36, 7.026, 19.113], [1.466, 2.452, 16.119], [8.266, 8.733, 18.442], [6.755, 6.045, 23.029], [5.088, 9.564, 20.436], [10.26, 2.229, 24.549], [6.787, 5.828, 20.793], [8.506, 8.633, 24.127], [0.274, 3.017, 13.839], [8.511, 4.637, 22.549], [1.51, 1.913, 22.73], [1.501, 9.885, 22.542], [6.816, 0.492, 20.963], [6.758, 9.925, 24.498], [3.222, 0.536, 20.845], [5.011, 9.886, 22.543], [10.261, 4.671, 24.506], [1.588, 9.639, 20.389], [3.256, 2.225, 24.556], [2.471, 9.13, 16.164], [6.725, 3.322, 16.332], [5.002, 4.635, 22.55], [5.005, 3.378, 24.13], [3.231, 6.495, 17.168], [6.756, 4.672, 24.5], [1.92, 0.397, 16.578], [6.732, 7.036, 19.06], [8.493, 4.524, 20.477], [1.696, 0.437, 18.76], [8.504, 7.162, 22.738], [10.258, 0.794, 23.022], [6.756, 2.232, 24.552], [1.506, 8.629, 24.127], [6.756, 0.796, 23.024], [3.258, 7.479, 24.558], [10.255, 9.923, 24.497], [8.507, 1.913, 22.736], [7.772, 3.574, 18.794], [10.168, 8.465, 20.412], [1.509, 3.378, 24.128], [1.506, 4.634, 22.547], [4.828, 5.186, 16.407], [10.109, 3.252, 20.355], [6.911, 5.977, 17.184], [3.204, 5.765, 20.796], [3.681, 1.197, 17.043], [10.408, 7.029, 19.118], [9.069, 9.468, 16.738], [8.724, 5.967, 18.935], [0.239, 3.784, 15.65], [2.676, 2.577, 13.953], [7.609, 10.289, 16.137], [1.648, 2.918, 18.903], [8.447, 0.937, 19.038], [6.891, 8.5, 20.569], [5.032, 3.041, 18.841], [9.057, 4.812, 15.508], [8.01, 4.426, 17.037], [1.277, 5.704, 18.9], [5.35, 1.678, 15.656], [10.147, 7.553, 17.238], [4.491, 1.272, 13.556], [1.542, 7.29, 16.107], [1.393, 5.158, 15.394], [5.045, 5.708, 18.928]]}, "structure_after_r2SCAN": {"cell_angstrom": [10.5, 10.5, 30.0], "elements": "O O Si O O O O O O Si Si O Si Si Si O O O Si O O O Si O O O Si Si O O Si O O O Si O Si O O Si O O O O O Si O Si O Si Si O O Si Si Si O O O O O Si O O O O Si Si O O O O Hf Hf O Hf O O Hf O Hf O O Hf Hf O Hf O Hf O O O O O O Hf O O O O O Hf O Hf O O Hf Hf O O Hf O O O O O O O O O Hf O O O O Hf O O Hf Hf Hf O O Hf O Hf Hf O O O O O Hf O Gd O O O O Ta Ta O Ta Gd O O O O O O Ta O Gd O O Gd O O", "tags": "100001000111110101000100000111101001000111011101100111001001000100101010111212121111222121222211111122111121212122212122121122121111222222221122111111111111111111111111", "positions_angstrom": [[6.0, 7.423, 12.246], [2.27, 1.735, 8.632], [4.449, 5.534, 6.434], [8.019, 7.15, 5.442], [8.524, 3.012, 6.666], [0.11, 5.258, 10.744], [5.318, 6.712, 5.694], [0.569, 9.319, 8.882], [6.514, 10.289, 7.932], [2.869, 0.726, 9.857], [2.108, 8.946, 11.512], [5.752, 8.574, 9.906], [9.922, 2.262, 12.784], [0.676, 10.209, 13.814], [6.81, 8.898, 8.75], [8.406, 2.744, 13.149], [5.598, 1.404, 6.069], [8.327, 9.048, 9.377], [6.651, 0.181, 6.334], [6.735, 7.722, 7.64], [9.37, 0.597, 8.085], [1.828, 0.682, 14.406], [8.494, 4.187, 7.779], [1.124, 5.967, 8.557], [9.398, 8.479, 7.133], [2.342, 7.92, 7.411], [1.857, 1.486, 7.044], [9.725, 3.93, 10.401], [4.192, 1.184, 10.676], [10.365, 9.395, 14.998], [7.336, 3.532, 12.158], [7.057, 4.287, 8.479], [4.199, 5.547, 12.593], [2.818, 5.676, 6.34], [5.484, 4.293, 8.824], [3.088, 3.326, 11.861], [4.62, 2.615, 6.567], [8.17, 0.663, 5.897], [8.886, 5.684, 7.363], [5.326, 8.675, 11.467], [1.343, 8.984, 12.963], [5.576, 6.422, 14.671], [1.88, 10.378, 6.812], [3.7, 8.645, 11.66], [10.295, 2.659, 11.254], [1.344, 6.146, 10.147], [4.791, 5.529, 8.03], [3.781, 4.644, 11.306], [5.874, 10.132, 11.969], [1.972, 9.331, 8.046], [1.638, 6.504, 7.091], [8.217, 4.152, 10.953], [10.126, 0.671, 13.013], [5.648, 6.077, 13.127], [9.27, 1.555, 6.762], [6.573, 7.714, 6.02], [1.42, 7.671, 10.737], [0.367, 1.914, 6.485], [4.869, 4.063, 5.834], [6.35, 2.322, 11.684], [4.868, 2.918, 8.168], [9.285, 6.987, 6.48], [3.149, 9.836, 9.038], [5.122, 4.415, 10.382], [9.59, 3.572, 8.807], [6.321, 9.27, 5.547], [5.248, 1.144, 11.947], [9.541, 9.507, 8.389], [1.888, 10.52, 11.008], [3.066, 2.214, 6.247], [2.769, 5.498, 10.415], [0.346, 6.641, 6.089], [5.342, 4.678, 20.319], [1.858, 4.609, 20.264], [10.59, 0.554, 17.154], [3.63, 1.109, 22.861], [7.046, 3.533, 20.812], [8.88, 10.201, 22.382], [7.046, 2.218, 19.32], [7.129, 7.796, 24.396], [3.754, 2.058, 19.02], [5.538, 0.846, 18.942], [10.632, 6.091, 20.778], [10.776, 2.081, 18.785], [10.63, 6.357, 22.872], [3.626, 4.982, 24.346], [8.883, 3.692, 23.969], [3.706, 8.852, 20.51], [5.381, 8.944, 23.966], [5.434, 8.509, 18.696], [1.881, 7.473, 22.58], [5.378, 2.227, 22.575], [5.38, 7.475, 22.578], [3.628, 10.233, 24.329], [10.118, 3.551, 17.278], [8.843, 10.099, 20.205], [4.543, 3.513, 15.238], [1.96, 8.429, 18.847], [6.663, 4.795, 12.891], [10.736, 0.823, 20.588], [10.628, 7.795, 24.395], [3.63, 6.356, 22.872], [3.666, 3.552, 20.533], [3.747, 7.346, 18.98], [1.735, 2.588, 16.056], [8.53, 9.024, 18.315], [7.129, 6.359, 22.869], [5.463, 9.871, 20.288], [10.634, 2.542, 24.389], [7.153, 6.13, 20.663], [8.88, 8.946, 23.967], [0.41, 3.107, 13.789], [8.885, 4.951, 22.389], [1.884, 2.226, 22.57], [1.875, 10.198, 22.382], [7.171, 0.803, 20.813], [7.132, 10.238, 24.338], [3.588, 0.85, 20.698], [5.385, 10.199, 22.383], [10.635, 4.985, 24.346], [1.953, 9.934, 20.27], [3.63, 2.539, 24.396], [2.755, 9.297, 16.059], [7.097, 3.527, 16.227], [5.376, 4.949, 22.39], [5.379, 3.692, 23.97], [3.518, 6.742, 17.077], [7.13, 4.985, 24.34], [2.232, 0.561, 16.494], [7.097, 7.334, 18.936], [8.856, 4.829, 20.338], [2.053, 0.7, 18.64], [8.878, 7.476, 22.578], [10.632, 1.107, 22.862], [7.13, 2.545, 24.392], [1.88, 8.942, 23.967], [7.13, 1.11, 22.864], [3.632, 7.793, 24.398], [10.629, 10.236, 24.337], [8.881, 2.226, 22.576], [8.11, 3.893, 18.688], [10.492, 8.799, 20.261], [1.883, 3.691, 23.968], [1.88, 4.947, 22.387], [5.106, 5.319, 16.408], [10.469, 3.572, 20.191], [7.237, 6.241, 17.069], [3.558, 6.075, 20.65], [3.992, 1.375, 16.917], [10.784, 7.311, 19.009], [9.325, 9.763, 16.642], [9.058, 6.279, 18.83], [0.546, 3.952, 15.54], [2.967, 2.759, 13.909], [7.892, 10.669, 16.041], [2.009, 3.184, 18.788], [8.801, 1.248, 18.926], [7.245, 8.803, 20.446], [5.377, 3.346, 18.677], [9.453, 5.12, 15.431], [8.337, 4.697, 16.913], [1.6, 5.939, 18.75], [5.74, 1.786, 15.568], [10.501, 7.841, 17.164], [4.721, 1.384, 13.486], [1.83, 7.439, 15.881], [1.804, 5.234, 15.19], [5.402, 6.02, 18.821]]}, "run_times": ["melt and quench of 2 cells with the learned potential PET-MAD, 64 runs (168 atoms): 2,312 to 5,656 s each on 4 vCPUs (AMD EPYC, Intel Xeon).", "r²SCAN relaxation in VASP, 128 runs (168 atoms): 1,260 to 5,704 s each on 16 vCPUs (AMD EPYC, Intel Xeon).", "HSE06 single point in VASP, 4 runs (168 atoms): 2,047 to 4,325 s each on 16 vCPUs (AMD EPYC)."]}